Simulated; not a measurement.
{"formula": "BaAs3", "space_group": "C2/m", "property": "electron–phonon coupling and superconductivity", "method": {"name": "An attempt at harmonic phonons and their coupling to the electrons by linear response in r²SCAN, without spin–orbit coupling, and then at the isotropic Eliashberg equations, with an assumed μ* of 0.13, the conventional value (arXiv:cond-mat/9604124), which we take at the phonons' root mean square energy", "program": "dft"}, "notes": ["The second relaxation and the linear response have no dispersion forces."], "caution": "Some of these results are doubtful; see the notes after them.", "structure": {"cell": {"a": 10.164, "b": 7.783, "c": 6.046, "beta": 113.39}, "sites": [["Ba", "4i", 0.1634, 0, 0.3371], ["As", "4i", 0.4953, 0, 0.2027], ["As", "8j", 0.1391, 0.2348, 0.8173]], "relaxed_in": "r²SCAN+rVV10", "starting_structure": "a calculated one from the Materials Project"}, "values": {"electron_phonon_coupling_lambda": null, "superconducting_temperature_K": null}, "ground_state": {"method": "r²SCAN+rVV10", "program": "dft", "energy_above_hull_meV_per_atom": 0, "magnetic_order": "none"}, "notes_on_the_results": {"notes": ["No value is given. It is a semimetal or a poor metal, with a plasma energy of 0.6 eV in r²SCAN, whose few carriers depend too much on the functional and the mesh.", "The run's numbers follow all the same. They may be far off.", "The DFT code relaxed the crystal again in r²SCAN, where its volume is 2.3% larger. Linear response gave its harmonic phonons and their coupling to the electrons, on a mesh that stands for a supercell 12 Å wide. The electrons' smearing of 0.4 eV, with which the phonons were calculated, can hide a weak charge-density wave. For the sums over the Fermi surface, the phonons and their coupling were interpolated onto a much denser mesh.", "Coupling: λ = 0.08, with 0.05 states per eV per atom at r²SCAN's Fermi level. The phonons that couple have a logarithmic mean of 10.8 meV and a root mean square of 16.2 meV, so λ⟨ω²⟩ = 21 meV². That product goes inversely as the mass of the atoms that move, so it weighs light atoms most, and compares the strength of scattering only between crystals of like masses. The highest phonon is 32.4 meV.", "Phonons under 10.0 meV give half of λ. By wavevector, the 3% of the zone that couples most strongly gives half. The three lowest of the 24 branches give 33%. By the atoms that move, Ba gives 0.02 and As gives 0.06.", "Transition: the isotropic Eliashberg equations give none down to 0.1 K with an assumed repulsion of μ* = 0.13, or even 0.10.", "The coupling makes the electrons 1 + λ = 1.08 times as heavy, and with that their heat capacity over the temperature is γ = 0.51 mJ/(mol K²) per formula unit. The bands alone give a plasma energy of E = 0.6 eV and a Fermi speed of v = 0.26 × 10⁶ m/s, in the mean over directions. With no isotropic transition, no gap, penetration depth or coherence length is given.", "With an eighth of the points on the mesh for the Fermi surface, λ comes out 60% higher. That is usually mostly the coarser mesh's own error, and no error bar. The density of states on the mesh for the Fermi surface is 39% above the converged one, so λ is probably about as much too high. The figure that is given for the states at the Fermi level is the converged one, and not the mesh's. The phonons' own mesh wasn't refined. The phonons were calculated directly at none of the wavevectors that would double the primitive cell, so an instability there could be missed.", "The remaining notes are on the crystal's structure and ground state.", "Learned potentials relaxed some other structures of this formula and put them higher, and DFT didn't calculate them, so one may still be lower."], "on_the_method": {"known_error": "In our tests on 39 superconductors it gave 0.3 to 5.5 times the measured transition temperature, and typically 1.3 times, on 20 its λ was typically 1.5 times the value inferred from experiment, and a few metals that hardly superconduct, or don't, got transitions of up to 12 K. Those runs had passed the checks that this one failed."}}, "run_times": {"this_property": ["r²SCAN single point (8 atoms, 48 k-points): 7 s on 4 vCPUs (AMD EPYC).", "r²SCAN single point (8 atoms, 384 k-points): 10 s on 16 vCPUs (AMD EPYC).", "r²SCAN relaxation (8 atoms, 175 k-points, 7 steps): 12 s on 16 vCPUs (AMD EPYC).", "r²SCAN DFPT electron–phonon coupling with its ground state, Boltzmann resistivity and Eliashberg equations (8 atoms, 243 k-points, 9-point q-mesh, 4,608-point fine k- and q-mesh): 68 min on 60 vCPUs (Intel Xeon).", "Together these used 68 vCPU-hours."]}}